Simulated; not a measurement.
{"formula": "AgCu2PSe4", "space_group": "I-42m", "property": "point defect", "of": {"defect": "N on Se's site"}, "method": {"name": "r²SCAN supercell at one k-point, searched from several starting structures in PBEsol, corrected for its size, and set against HSE06's band edges", "program": "VASP 6.6.1, with our DFT code for the band edges and the permittivity, and pydefect 0.10.1 for the correction", "known_error": "Twenty-four acceptors' levels were 0.26 eV from measured ones on average, and mostly too deep; formation energies were 0.5 eV off for Schottky and Frenkel pairs, nearly all in halides, and a like calculation of neutral oxygen vacancies was 0.8 eV off."}, "notes": ["N₂ is taken as no richer than at 1000 K and 1 bar, and all else is at 0 K.", "Only the nearest neighbours are listed, so longer bonds may be left out.", "The remaining notes are on the crystal's structure and ground state.", "r²SCAN puts Cu's and Ag's filled d levels too high, so such a compound's gap is typically 0.6 to 1.1 eV too narrow, and can close."], "caution": "Some of these results are doubtful; see the notes after them.", "values": {"host_band_gap_eV": 1.25, "stable_charges": [0, -1], "transition_levels": [{"charges": "0/-1", "above_valence_band_eV": 0.04, "below_conduction_band_eV": 1.21, "kind": "shallow acceptor"}], "formation_energy_with_fermi_level_at_valence_band_top_eV": {"0": 2.54, "-1": 2.58}, "formation_energy_with_fermi_level_in_mid_gap_eV": 1.95, "growth_for_these_energies": {"favours_the_defect": "most", "chemical_potentials_from_elements_at_0_K_eV": {"N": -1.03, "Se": -0.12}, "in_equilibrium_with": ["N₂ gas at 1000 K and 1 bar", "solid Ag₂PSe₃ from the Materials Project", "solid Cu₃PSe₄ from the Materials Project", "solid Ag₇PSe₆ from the Materials Project"]}}, "structure": {"cell": {"a": 5.788, "c": 10.389}, "sites": [["Ag", "2a", 0, 0, 0], ["Cu", "4d", 0, 0.5, 0.25], ["P", "2b", 0, 0, 0.5], ["Se", "8i", 0.2214, 0.2214, 0.3693]], "relaxed_in": "r²SCAN", "starting_structure": "a calculated one from the Alexandria database"}, "ground_state": {"method": "r²SCAN", "program": "our DFT code", "energy_above_hull_meV_per_atom": 0, "magnetic_order": "none"}, "notes_on_the_results": {"notes": ["Charges from +1 to −1 were calculated, in a supercell of 48 atoms whose images lie 10.5 Å apart. There, at one mean-value k-point, away from Γ, VASP relaxed seven defect structures with PBEsol, and then, with r²SCAN, the best at each charge that the defect held. A relaxation stops, often at its first step in the second functional, once it is predicted to gain under 4 meV more in the first or 8 meV in the second, and that gain is counted. One that runs out of steps may have up to 50 meV left. The size correction (after Kumagai and Oba) uses a static permittivity of 12.1 to 12.3 by axis, from our DFT code's perturbation theory with r²SCAN. That functional gives this crystal a direct gap of only 0.53 eV, so the permittivity is a rough one, from a coarse k-mesh that avoids the points of high symmetry.", "Aligned by the mean electrostatic potential, HSE06's valence-band top lies 0.52 eV below r²SCAN's, and its conduction-band bottom 0.20 eV above r²SCAN's, whose gap is 0.53 eV with the supercell's settings. Unless it is said below, a deep level stays put while those edges move, so its depth changes by that edge's shift.", "The level (0/−1) is shallow: no deeper state of its hole was found by a search that began in PBEsol, and a hydrogen-like model with a calculated band mass of 0.44 free-electron masses binds it by roughly 0.041 eV.", "At a charge of −1, it has 1 P at 1.58 Å, 2 Cu at 1.97 Å and 1 Ag at 2.33 Å, where Se had 1 P at 2.26 Å, 2 Cu at 2.40 Å and 1 Ag at 2.65 Å, and lies 0.4 Å off the site.", "With the Fermi level at the valence-band top, the formation energy is 2.93 eV at a charge of +1. By these runs that charge is never stable, and in a larger cell the defect may not keep it."]}, "run_times": {"this_property": ["Our DFT code, r²SCAN single point (8 atoms, 75 k-points): 7 s on 4 vCPUs (AMD EPYC).", "Our DFT code, HSE06 single point with band energies (8 atoms, 5×5×5 k-mesh, bands at 4 k-points): 80 s on 16 vCPUs (AMD EPYC).", "Our DFT code, r²SCAN single point with band energies (8 atoms, 5×5×5 k-mesh, bands at 4 k-points): 10 s on 4 vCPUs (AMD EPYC).", "Our DFT code, r²SCAN DFPT permittivity and Born charges with their ground state (8 atoms, 75 k-points): 11 min on 4 vCPUs (AMD EPYC).", "Our DFT code, r²SCAN DFPT Γ-point phonons with their ground state (8 atoms, 75 k-points): 11 min on 16 vCPUs (AMD EPYC).", "pydefect, finite-size charge corrections, 6 runs: 2 to 3 s each on 4 vCPUs (AMD EPYC), summing to 15 s.", "Its runs, timed or not, include those on the perfect crystal, and any on an element, but not those behind its hull of competing phases."]}}